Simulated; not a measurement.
{"formula": "Zr2TiNi3PdAs4", "space_group": "Pm", "property": "relaxed structure and formation energy", "method": {"name": "r²SCAN", "program": "dft", "known_error": "On compounds other than oxides and halides in our tests, it missed measured formation enthalpies by 0.06 eV per atom and volumes by 1.6% on average. Its competing phases and elements may have used any of our builds. Put on one zero, their energies agreed within 0.13 meV per atom in nine of ten, but about one magnetic run in fifty ended in another state."}, "notes": ["A learned potential took the relaxation's first steps, and DFT finished it. No distortion of lower symmetry was looked for, except any that an order of spins or orbitals brings, so the crystal may be unstable against one.", "The hull is built from a list of measured and predicted phases of these elements, in the same method. Most of those were relaxed by a learned potential and then loosely by DFT, which in a few left the potential's cell as it was.", "In our tests the cohesive energies of 22 transition metals missed by 0.4 eV per atom on average, and a compound carries its elements' errors in proportion.", "The states at the Fermi level are averaged over about 0.1 eV.", "A label such as Zr1 counts that element's sites, in the structure's order.", "The formation energy is relative to ω-Zr (lower in r²SCAN than its usual form), ω-Ti (lower in r²SCAN than its usual form), ferromagnetic fcc Ni, fcc Pd (ferromagnetic in r²SCAN, unlike the real metal; the moments lower that metal by about 10 meV per Pd atom) and black As (not its usual form).", "Our list of phases has no other structure of this formula, so none was compared."], "values": {"formation_energy_eV_per_atom": -0.819, "energy_above_hull_meV_per_atom": 43, "cohesive_energy_eV_per_atom": 4.97, "band_gap_eV": 0.0, "states_at_fermi_level_per_eV_per_atom": 0.15, "unenhanced_sommerfeld_coefficient_mJ_per_K2_per_mol_of_atoms": 0.36, "density_g_per_cm3": 7.66, "volume_Å3_per_atom": 16.0, "magnetic_order": "none", "dimensions_of_bonding": 3, "is_polar": true, "nearest_neighbours_Å": {"Ni–As": 2.34, "Pd–As": 2.51, "Ti–As": 2.54, "Zr–As": 2.73}, "neighbours": {"Zr1": "5 As (1 at 2.77, 2 at 2.79 and 2 at 2.85 Å), 4 Ni (1 at 2.81, 2 at 2.90 and 1 at 3.08 Å), 2 Pd at 2.88 Å, 2 Ti at 3.27 and 3.40 Å and 2 Zr at 3.35 Å", "Zr2": "5 As (2 at 2.73, 1 at 2.75 and 2 at 2.82 Å), 1 Pd at 2.80 Å, 5 Ni (2 at 2.83 and 3 at 3.02 Å) and 2 Zr at 3.35 Å [1 more As at 3.60 Å]", "Ti": "5 As (1 at 2.54, 2 at 2.57 and 2 at 2.72 Å), 4 Ni (1 at 2.85, 2 at 2.89 and 1 at 3.08 Å), 2 Pd at 2.97 Å and 2 Zr at 3.27 and 3.40 Å [1 more As at 3.66 Å]", "Ni1": "4 As (2 at 2.34, 1 at 2.35 and 1 at 2.37 Å), 2 Ni at 2.77 Å, 1 Ti at 2.85 Å and 3 Zr (2 at 3.02 and 1 at 3.08 Å)", "Ni2": "4 As (2 at 2.41, 1 at 2.42 and 1 at 2.73 Å), 2 Pd at 2.70 Å, 3 Zr (1 at 2.81 and 2 at 2.83 Å) and 1 Ti at 3.08 Å [NiAs₄ tetrahedron, uneven bonds, angles 100 to 117°]", "Ni3": "4 As (1 at 2.40, 2 at 2.41 and 1 at 2.50 Å), 2 Ni at 2.77 Å, 2 Ti at 2.89 Å and 3 Zr (2 at 2.90 and 1 at 3.02 Å)", "Pd": "4 As (1 at 2.51, 2 at 2.54 and 1 at 2.62 Å), 2 Ni at 2.70 Å, 3 Zr (1 at 2.80 and 2 at 2.88 Å) and 2 Ti at 2.97 Å [PdAs₄ tetrahedron, angles 96 to 116°]", "As1": "2 Ni at 2.35 and 2.73 Å, 2 Pd at 2.54 Å, 1 Ti at 2.54 Å and 2 Zr at 2.82 Å", "As2": "4 Ni (1 at 2.37, 2 at 2.41 and 1 at 2.42 Å) and 3 Zr (2 at 2.73 and 1 at 2.77 Å)", "As3": "3 Ni (2 at 2.34 and 1 at 2.40 Å), 1 Pd at 2.51 Å, 2 Ti at 2.72 Å and 3 Zr (1 at 2.75 and 2 at 2.79 Å)", "As4": "3 Ni (2 at 2.41 and 1 at 2.50 Å), 2 Ti at 2.57 Å, 1 Pd at 2.62 Å and 2 Zr at 2.85 Å"}, "shortest_distances_of_other_pairs_Å": {"Ti–Ti": 3.78, "Pd–Pd": 3.78}, "lowest_mixture_of_other_formulas": [{"formula": "Zr2Ni3As3", "space_group": "Pnma", "share_of_atoms": 0.367, "formation_energy_eV_per_atom": -0.861, "structure_is_from": "OQMD"}, {"formula": "Ti3Ni4As4", "space_group": "Pm", "share_of_atoms": 0.333, "formation_energy_eV_per_atom": -0.76, "structure_is_from": "OQMD"}, {"formula": "Zr3Pd4As4", "space_group": "Pm", "share_of_atoms": 0.212, "formation_energy_eV_per_atom": -0.934, "structure_is_from": "OQMD"}, {"formula": "Zr2NiAs2", "space_group": "P6_3/mmc", "share_of_atoms": 0.069, "formation_energy_eV_per_atom": -1.142, "structure_is_from": "the Materials Project"}, {"formula": "ZrPd3", "space_group": "P6_3/mmc", "share_of_atoms": 0.018, "formation_energy_eV_per_atom": -0.847, "structure_is_from": "the Materials Project"}], "energy_above_that_mixture_meV_per_atom": 43}, "structure": {"cell": {"a": 6.365, "b": 3.782, "c": 7.312, "beta": 90.59}, "sites": [["Zr", "1a", 0, 0, 0], ["Zr", "1b", 0.0653, 0.5, 0.3744], ["Ti", "1a", 0.5087, 0, 0.8644], ["Ni", "1a", 0.4002, 0, 0.2412], ["Ni", "1a", 0.9034, 0, 0.6246], ["Ni", "1b", 0.6856, 0.5, 0.1226], ["Pd", "1b", 0.1747, 0.5, 0.7456], ["As", "1a", 0.3235, 0, 0.5544], ["As", "1a", 0.7627, 0, 0.3161], ["As", "1b", 0.3131, 0.5, 0.068], ["As", "1b", 0.7669, 0.5, 0.7893]], "relaxed_in": "r²SCAN", "before_relaxation": {"source": "a calculated one from the Open Quantum Materials Database", "space_group": "Pm", "cell": {"a": 6.39, "b": 3.813, "c": 7.397, "beta": 90.59}, "sites": [["Zr", "1a", 0, 0, 0], ["Zr", "1b", 0.0672, 0.5, 0.3724], ["Ti", "1a", 0.51, 0, 0.8667], ["Ni", "1a", 0.3988, 0, 0.2424], ["Ni", "1a", 0.9065, 0, 0.6229], ["Ni", "1b", 0.6844, 0.5, 0.1239], ["Pd", "1b", 0.1782, 0.5, 0.7448], ["As", "1a", 0.326, 0, 0.556], ["As", "1a", 0.7634, 0, 0.316], ["As", "1b", 0.3131, 0.5, 0.0665], ["As", "1b", 0.7678, 0.5, 0.7901]]}}, "notes_on_the_results": {"notes": ["Through its 5 As, Zr1 shares edges with 4 Zr, 2 Ti, 4 Ni and 2 Pd, and corners with 4 Ti and 8 Ni. Through its 5 As, Zr2 shares edges with 4 Zr, 5 Ni and 1 Pd, and corners with 4 Ti, 5 Ni and 3 Pd. Through its 5 As, Ti shares edges with 2 Zr, 2 Ti, 4 Ni and 2 Pd, and corners with 8 Zr, 6 Ni and 2 Pd. Through its 4 As, Ni1 shares edges with 3 Zr, 1 Ti and 2 Ni, and corners with 5 Zr, 3 Ti, 4 Ni (Ni–As–Ni 108 to 125°) and 4 Pd. Through its 4 As, Ni2 shares edges with 3 Zr, 1 Ti and 2 Pd, and corners with 3 Zr, 3 Ti and 8 Ni (Ni–As–Ni 103 to 128°). Through its 4 As, Ni3 shares edges with 3 Zr, 2 Ti and 2 Ni, and corners with 5 Zr, 6 Ni (Ni–As–Ni 103 to 128°) and 2 Pd. Through its 4 As, Pd shares edges with 3 Zr, 2 Ti and 2 Ni, and corners with 3 Zr, 2 Ti, 6 Ni and 2 Pd (Pd–As–Pd 96°).", "No lower state came from starting with parallel or opposed spins.", "It has no gap, as the valence and conduction bands overlap, by at least 0.21 eV."]}, "run_times": {"relaxation_and_ground_state": ["The learned potential PET-OMat, first guess at the structure, which DFT may not use (11 atoms): 9 s on 4 vCPUs (AMD EPYC).", "r²SCAN single point, 4 runs (11 atoms): from 25 s (180 k-points, light settings) to 30 s (48 k-points, spin-polarised) on 4 vCPUs (AMD EPYC), summing to 1.8 min.", "r²SCAN single point, 8 runs: from 16 s (11 atoms, 192 k-points, spin-polarised, light settings) to 38 s (22 atoms, 96 k-points, spin-polarised, light settings) on 16 vCPUs (AMD EPYC), summing to 3.6 min.", "r²SCAN relaxation (11 atoms, 216 k-points, 6 steps): 26 s on 16 vCPUs (AMD EPYC).", "r²SCAN single point with band energies, 3 runs (11 atoms, 252 k-points): from 16 s (bands at 35 k-points) to 69 s (bands at 1,148 k-points) on 16 vCPUs (AMD EPYC), summing to 1.9 min.", "r²SCAN single point with band energies (11 atoms, 252 k-points, bands at 10 k-points): 43 s on 4 vCPUs (AMD EPYC).", "Together these used 1.7 vCPU-hours."]}}